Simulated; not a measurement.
{"formula": "V8Mn2Fe", "space_group": "C2/m", "property": "electric field gradients and quadrupole couplings", "method": {"name": "r²SCAN", "program": "dft", "known_error": "In our tests on 74 crystals, none a known magnet or with a U, 83 quadrupole couplings lay typically 10% from the measured ones, but small ones can be far off, and in four salts with nearly degenerate d orbitals Fe's Mössbauer splittings were mostly 1.6 to 3 times too large."}, "notes": ["The gradients are for atoms at rest. Vzz is the tensor's principal value of largest size. A coupling is the size of eQVzz/h, for the isotope's tabulated quadrupole moment Q (Stone, IAEA, INDC(NDS)-0833, 2021). A site's number counts its element's sites in the structure's order.", "The gradients are those of the magnetic state, whose order, uneven filling of the orbitals or slight distortion can give a site a gradient or an asymmetry that the structure's symmetry forbids. Where it makes a site's atoms differ, the largest is given. An NQR line leaves out the hyperfine field of that order, which would split it.", "The remaining notes are on the crystal's structure and ground state.", "r²SCAN puts the magnetic metals Cr, Fe and Co too low in energy beside many of their compounds, so one that has been made can seem unstable, most of all where that element is among its competing phases.", "r²SCAN can give a metal moments that are too large, or that the real one lacks, and can choose the wrong order."], "caution": "Some of these results are doubtful; see the notes after them.", "structure": {"cell": {"a": 12.22, "b": 4.081, "c": 6.427, "beta": 121.09}, "sites": [["V", "4i", 0.0936, 0, 0.4534], ["V", "4i", 0.1808, 0, 0.9149], ["V", "4i", 0.3628, 0, 0.8143], ["V", "4i", 0.4525, 0, 0.2739], ["Mn", "4i", 0.2722, 0, 0.3656], ["Fe", "2a", 0, 0, 0]], "relaxed_in": "r²SCAN", "starting_structure": "a calculated one from the Alexandria database"}, "values": {"sites": {"V1": {"Vzz_1e21_V_per_m2": -0.64, "asymmetry": 0.53, "Vzz_axis": "along its bonds to Mn and V", "isotope": "51V", "quadrupole_coupling_size_MHz": 0.809, "highest_NQR_line_MHz": 0.168}, "V2": {"Vzz_1e21_V_per_m2": -1.16, "asymmetry": 0.52, "Vzz_axis": "at 56° to its shortest bond (to V)", "isotope": "51V", "quadrupole_coupling_size_MHz": 1.45, "highest_NQR_line_MHz": 0.303}, "V3": {"Vzz_1e21_V_per_m2": 0.65, "asymmetry": 0.05, "Vzz_axis": "at 60° to its shortest bond (to Mn)", "isotope": "51V", "quadrupole_coupling_size_MHz": 0.812, "highest_NQR_line_MHz": 0.174}, "V4": {"Vzz_1e21_V_per_m2": -0.92, "asymmetry": 0.19, "Vzz_axis": "at 55° to its shortest bond (to V)", "isotope": "51V", "quadrupole_coupling_size_MHz": 1.16, "highest_NQR_line_MHz": 0.247}, "Mn": {"Vzz_1e21_V_per_m2": 0.74, "asymmetry": 0.27, "isotope": "55Mn", "quadrupole_coupling_size_MHz": 5.93, "highest_NQR_line_MHz": 1.75}, "Fe": {"Vzz_1e21_V_per_m2": 2.32, "asymmetry": 0.37}}}, "ground_state": {"method": "r²SCAN", "program": "dft", "energy_above_hull_meV_per_atom": 21, "magnetic_order": "ferrimagnetic"}, "notes_on_the_results": {"notes": ["By Löwdin's projections, V2's d orbitals hold 4.04 electrons, and dxy + dx²−y² − (dxz + dyz)/2 − dz² is −0.01, with z along the axis of Vzz; V3's d orbitals hold 3.97 electrons, and dxy + dx²−y² − (dxz + dyz)/2 − dz² is −0.01, with z along the axis of Vzz; V4's d orbitals hold 4.08 electrons, and dxy + dx²−y² − (dxz + dyz)/2 − dz² is 0.00, with z along the axis of Vzz. These counts move charge from anions to cations, so they compare only between sites with like neighbours, and to about 0.03 electron. A positive imbalance makes Vzz more positive, but uneven p orbitals, which aren't counted, often outweigh it.", "At Mn and Fe, a coarser mesh of k-points may change the gradient by up to a quarter, or by 0.04 × 10²¹ V/m² where it is small."]}, "run_times": {"this_property": ["r²SCAN single point with electric field gradients, 2 runs (11 atoms, spin-polarised): 80 s (648 k-points) and 3.0 min (1,536 k-points) on 16 vCPUs (AMD EPYC).", "r²SCAN single point (11 atoms, 648 k-points, spin-polarised): 81 s on 16 vCPUs (AMD EPYC).", "Together these used 91 vCPU-minutes."]}}